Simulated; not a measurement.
{"formula": "GeO", "space_group": "Pbcm", "property": "one free layer's structure and bands, and the energy to peel it off the crystal", "method": {"name": "r²SCAN+rVV10, with HSE06 for the gap that is marked so", "program": "dft", "known_error": "In our tests its exfoliation energies lay within the wide scatter of measurements for three crystals and 35% under the one measurement for a fourth, the gaps of 11 monolayers were on average a fifth narrower than tunnelling spectra give on a substrate (which itself narrows them), and the ionisation energies of three dichalcogenides were within 0.15 eV of the usual values on a substrate, so that with the narrow gaps their affinities came out 0.4 to 0.6 eV too large, while wide-gap BN's ionisation energy was 1.5 eV too small. Those tests were all without HSE06."}, "notes": ["Here k is in the reciprocal vectors of the layer's cell.", "The layer's values leave out spin–orbit coupling.", "The layer was relaxed with about 14 Å of vacuum between its images, keeping its symmetry, and wasn't tested for distortions or unstable vibrations. Its cell is converged to about 0.3% by its stress, with any steps made between relaxations in fixed cells.", "The space group and the ground state are the bulk crystal's, as are the sizes of the errors in the later notes, though their warnings about the method hold for the layer too.", "The remaining notes are on the crystal's structure and ground state.", "The gap in r²SCAN+rVV10 is typically 20 to 30% too narrow, by our tests."], "caution": "Some of these results are doubtful; see the notes after them.", "structure": {"free_layer": {"layer_group_in_its_standard_setting": "pbma", "cell": {"a": 4.382, "b": 5.059, "gamma": 90.0}, "columns": ["element", "x", "y", "height_Å"], "atoms": [["Ge", 0.25, 0.0307, -1.169], ["Ge", 0.75, 0.4693, -1.169], ["Ge", 0.25, 0.5306, 1.169], ["Ge", 0.75, 0.9694, 1.169], ["O", 0.25, 0.3961, -0.614], ["O", 0.75, 0.1039, -0.614], ["O", 0.25, 0.8961, 0.614], ["O", 0.75, 0.6039, 0.614]], "relaxed_in": "r²SCAN+rVV10"}, "bulk_crystal": {"cell": {"a": 5.424, "b": 5.008, "c": 4.371}, "sites": [["Ge", "4d", 0.2164, 0.0269, 0.25], ["O", "4d", 0.1161, 0.3957, 0.25]], "relaxed_in": "r²SCAN+rVV10", "starting_structure": "a guess, made by putting other elements into another crystal's structure, and relaxing or resizing it with learned potentials"}}, "values": {"exfoliation_energy_meV_per_Å2": 23.0, "exfoliation_energy_meV_per_atom": 63, "layer_band_gap_eV": 3.4, "layer_gap_is_direct": null, "layer_least_direct_gap_eV": 3.42, "layer_least_direct_gap_at": "Γ", "layer_band_gap_hse06_eV": 4.09, "layer_ionisation_energy_eV": 6.0, "layer_electron_affinity_eV": 2.6, "layer_magnetic_order": "none", "layer_thickness_between_outermost_nuclei_Å": 2.34, "layer_strain_when_freed_percent": {"least": 0.3, "greatest": 1.0}, "layer_spacing_in_the_crystal_Å": 5.42, "shortest_contact_between_layers_Å": 3.68}, "ground_state": {"method": "r²SCAN+rVV10", "program": "dft", "energy_above_hull_meV_per_atom": 278, "magnetic_order": "none"}, "notes_on_the_results": {"notes": ["The layer's gap comes out indirect, with its valence top at Γ and its conduction bottom at a point near k = (0.38, 0.46), but by under 0.1 eV, too little for the method to settle.", "In HSE06, by the DFT code, at the same positions and without spin–orbit coupling, the layer's gap is 4.09 eV, direct or nearly so. The crystal's gap in HSE06 is 3.09 eV.", "The shortest contact between the crystal's layers is Ge–O, which may be partly a chemical bond, unlike those in the van der Waals crystals of our tests.", "The remaining notes are on the crystal's structure and ground state.", "Another structure of this formula, one built by analogy with a form of PbO, in space group Pca2_1, lies 108 meV per atom below the crystal."]}, "run_times": {"this_property": ["r²SCAN+rVV10 single point, 8 runs (8 atoms): from 5 s (150 k-points) to 9 s (30 k-points, cell with vacuum) on 4 vCPUs (AMD EPYC), summing to 51 s.", "r²SCAN+rVV10 relaxation in a fixed cell, 4 runs (8 atoms, 30 k-points, cell with vacuum): from 9 s (4 steps) to 13 s (5 steps) on 4 vCPUs (AMD EPYC), summing to 43 s.", "r²SCAN+rVV10 single point with band energies, 3 runs (8 atoms, 30 k-points, cell with vacuum): from 7 s (bands at 15 k-points) to 15 s (bands at 41 k-points) on 4 vCPUs (AMD EPYC), summing to 32 s.", "HSE06 single point with band energies, 2 runs (8 atoms): 11 s (108 k-points, bands at 7 k-points) and 12 s (18 k-points, bands at 1 k-point) on 16 vCPUs (AMD EPYC).", "Together these used 15 vCPU-minutes."]}}